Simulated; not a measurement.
{"formula": "Cs3Mg2PaS6", "space_group": "C2/m", "property": "relaxed structure and formation energy", "method": {"name": "r²SCAN+rVV10", "program": "dft", "known_error": "On compounds of Pa to Cm in our tests, with or without rVV10, it missed over 50 measured formation enthalpies by 0.07 to 0.08 eV per atom and 147 volumes by 2.2% on average. Its competing phases and elements may have used any of our builds. Put on one zero, their energies agreed within 0.13 meV per atom in nine of ten, but about one magnetic run in fifty ended in another state."}, "notes": ["A learned potential took the relaxation's first steps, and DFT finished it. No distortion of lower symmetry was looked for, except any that an order of spins or orbitals brings, so the crystal may be unstable against one.", "The values with spin–orbit coupling rest on a further run, with no atom moved. All the others leave it out. With Pa to Cm we haven't tested the coupling's effect on the formation energy against measurement, and it can differ much between functionals and between programs.", "The hull is built from a list of measured and predicted phases of these elements, in the same method. Most of those were relaxed by a learned potential and then loosely by DFT, which in a few left the potential's cell as it was.", "In our tests the cohesive energies of Th to Cm missed by up to 1 eV per atom.", "A label such as Cs1 counts that element's sites, in the structure's order.", "The formation energy is relative to bcc Cs, hcp Mg, tetragonal Pa and orthorhombic S₈.", "Our list of phases has no other structure of this formula, so none was compared.", "Few compounds of Pa have been made, so a missing competing phase is likelier than usual.", "Protactinium has no stable isotope, so this crystal is radioactive.", "The gap in r²SCAN+rVV10 is typically 20 to 30% too narrow, by our tests.", "With spin–orbit coupling a gap in r²SCAN+rVV10 is usually too narrow, so it needn't be nearer the real one than the gap without."], "values": {"formation_energy_eV_per_atom": -1.687, "energy_above_hull_meV_per_atom": 19, "cohesive_energy_eV_per_atom": 4.29, "band_gap_eV": 2.33, "gap_is_direct": true, "least_direct_gap_eV": 2.33, "density_g_per_cm3": 4.52, "volume_Å3_per_atom": 26.67, "magnetic_order": "none", "formation_energy_with_spin_orbit_eV_per_atom": -1.694, "band_gap_with_spin_orbit_eV": 2.2, "least_direct_gap_with_spin_orbit_eV": 2.2, "dimensions_of_bonding": 3, "is_polar": false, "nearest_neighbours_Å": {"Pa–S": 2.66, "Mg–S": 2.67, "Cs–S": 3.42}, "neighbours": {"Cs1": "6 S at 3.43 Å", "Cs2": "6 S (2 at 3.42, 2 at 3.43 and 2 at 3.44 Å)", "Mg": "6 S (2 at 2.67 and 4 at 2.68 Å) [MgS₆ octahedron, angles 85 to 95°]", "Pa": "6 S (4 at 2.66 and 2 at 2.67 Å) [PaS₆ octahedron, angles 86 to 94°]", "S1": "1 Pa at 2.67 Å, 2 Mg at 2.68 Å and 3 Cs (1 at 3.43 and 2 at 3.44 Å)", "S2": "1 Pa at 2.66 Å, 2 Mg at 2.67 and 2.68 Å and 3 Cs (1 at 3.42 and 2 at 3.43 Å)"}, "shortest_distances_of_other_pairs_Å": {"Cs–Cs": 3.89, "Mg–Mg": 3.92, "Mg–Pa": 3.92}, "lowest_mixture_of_other_formulas": [{"formula": "CsPaS3", "space_group": "Pm-3m", "share_of_atoms": 0.417, "formation_energy_eV_per_atom": -1.846, "structure_is_from": "Alexandria"}, {"formula": "Cs2Mg3S4", "space_group": "Ibam", "share_of_atoms": 0.375, "formation_energy_eV_per_atom": -1.639, "structure_is_by_analogy": true}, {"formula": "Cs2MgS2", "space_group": "Ibam", "share_of_atoms": 0.208, "formation_energy_eV_per_atom": -1.547, "structure_is_from": "OQMD"}], "energy_above_that_mixture_meV_per_atom": 19}, "structure": {"cell": {"a": 6.796, "b": 11.783, "c": 8.307, "beta": 105.76}, "sites": [["Cs", "2a", 0, 0, 0], ["Cs", "4g", 0, 0.33, 0], ["Mg", "4h", 0, 0.1665, 0.5], ["Pa", "2d", 0, 0.5, 0.5], ["S", "4i", 0.2283, 0, 0.6788], ["S", "8j", 0.2251, 0.3343, 0.677]], "relaxed_in": "r²SCAN+rVV10", "before_relaxation": {"source": "a calculated one from the Alexandria database", "space_group": "C2/m", "cell": {"a": 6.897, "b": 11.968, "c": 8.342, "beta": 105.91}, "sites": [["Cs", "2a", 0, 0, 0], ["Cs", "4g", 0, 0.3295, 0], ["Mg", "4h", 0, 0.1662, 0.5], ["Pa", "2d", 0, 0.5, 0.5], ["S", "4i", 0.2303, 0, 0.678], ["S", "8j", 0.2239, 0.3354, 0.6757]]}}, "notes_on_the_results": {"notes": ["Through its 6 S, Mg shares edges with 3 Mg and 3 Pa. Through its 6 S, Pa shares edges with 6 Mg. That count leaves out Cs.", "No moments survive from a start with parallel spins.", "The band gap is direct, at the zone-boundary point k = (0, 1, 0.5). Here k is in the reciprocal axes of the conventional cell."]}, "run_times": {"relaxation_and_ground_state": ["The learned potential PET-MAD, first guess at the structure, which DFT may not use (12 atoms): 10 s on 4 vCPUs (AMD EPYC).", "r²SCAN+rVV10 single point, 2 runs (12 atoms): 13 s (3×3×3 k-mesh) and 25 s (30 k-points, spin-polarised) on 4 vCPUs (Intel Xeon).", "r²SCAN+rVV10 single point (12 atoms, 120 k-points): 9 s on 16 vCPUs (Intel Xeon).", "r²SCAN+rVV10 relaxation (12 atoms, 30 k-points, 5 steps): 5 s on 16 vCPUs (AMD EPYC).", "r²SCAN+rVV10 single point with band energies, 3 runs (12 atoms, 30 k-points): from 4 s (bands at 44 k-points) to 11 s (bands at 78 k-points) on 16 vCPUs, summing to 22 s.", "r²SCAN+rVV10+SOC single point with band energies, 2 runs (12 atoms, 3×3×3 k-mesh): 6 s (bands at 12 k-points) and 18 s (with a search for the band edges over many further k-points) on 16 vCPUs.", "Together these used 19 vCPU-minutes."]}}